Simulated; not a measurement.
{"formula": "V6MoFe5", "space_group": "Immm", "property": "plasma frequency and Fermi velocity", "method": {"name": "r²SCAN", "program": "The DFT code and BoltzTraP2 26.3.1", "known_error": "In our tests on 28 metals, its plasma frequencies missed the measured ones by 13% in the median and were mostly too high, most of all in the magnets Fe and FeSn, at 1.7 and 2.6 times the measured."}, "notes": ["BoltzTraP2 interpolated the bands from 12926 irreducible k-points. The sums over the Fermi surface are at 300 K, without spin–orbit coupling. The plasma frequency is Drude's, unscreened. All electrons are taken to have one mean free path λ, which isn't calculated. Correlations that make electrons heavier are left out.", "These are the figures of the magnetic order that is given, and can change much with that order.", "The remaining notes are on the crystal's structure and ground state.", "r²SCAN puts the magnetic metals Cr, Fe and Co too low in energy beside many of their compounds, so one that has been made can seem unstable, most of all where that element is among its competing phases.", "r²SCAN can give a metal moments that are too large, or that the real one lacks, and can choose the wrong order."], "values": {"plasma_frequency_eV": 3.69, "rms_fermi_velocity_1e5_m_per_s": 2.92, "resistivity_times_mean_free_path_1e-16_ohm_m2": 11.4, "lowest_plasma_frequency_eV": 3.51, "highest_plasma_frequency_eV": 3.85, "resistivity_times_mean_free_path_along_best_axis_1e-16_ohm_m2": 10.5, "resistivity_times_mean_free_path_along_worst_axis_1e-16_ohm_m2": 12.5, "spin_polarisation_of_current_percent": 16}, "structure": {"cell": {"a": 4.188, "b": 5.914, "c": 12.567}, "sites": [["V", "4g", 0, 0.2543, 0], ["V", "8l", 0, 0.2479, 0.3315], ["Mo", "2b", 0, 0.5, 0.5], ["Fe", "2c", 0.5, 0.5, 0], ["Fe", "4i", 0, 0, 0.1683], ["Fe", "4j", 0.5, 0, 0.3326]], "relaxed_in": "r²SCAN", "starting_structure": "a calculated one from the Alexandria database"}, "ground_state": {"method": "r²SCAN", "program": "dft", "energy_above_hull_meV_per_atom": 56, "magnetic_order": "ferrimagnetic"}, "notes_on_the_results": {"notes": ["The plasma frequency is 3.85 eV along b, 3.71 along a and 3.51 along c, with a root mean square of 3.69.", "The resistivity times λ is 10.5 × 10⁻¹⁶ Ω m² along b, 11.4 along a and 12.5 along c, with a harmonic mean of 11.4.", "The mean plasma frequency is 2.82 eV for the majority spin and 2.39 eV for the minority spin, which add in squares. In these sums the two spins have 0.54 and 0.26 states per eV and atom, with root-mean-square velocities of 2.71 and 3.31 × 10⁵ m/s. With one relaxation time, the current's spin polarisation is 16%, in favour of the majority spin."]}, "run_times": {"this_property": ["r²SCAN single point with band energies, 51 runs (12 atoms, 560 k-points, spin-polarised): from 21 s (bands at 379 k-points) to 2.6 min (bands at 423 k-points) on 16 vCPUs, summing to 51 min.", "BoltzTraP2, band interpolation and Boltzmann transport, 4 runs (12 atoms, 21 bands): from 7 s (93 irreducible k-points) to 17 s (1,513 irreducible k-points) on 4 vCPUs (AMD EPYC), summing to 42 s.", "BoltzTraP2, band interpolation and Boltzmann transport, 2 runs (12 atoms, 21 bands): 72 s (4,232 irreducible k-points) and 11 min (12,926 irreducible k-points) on 32 vCPUs.", "Together these used 20 vCPU-hours."]}}